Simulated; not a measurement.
{"formula": "BiHgSbS4", "space_group": "C2/m", "property": "relaxed structure and formation energy", "method": {"name": "r²SCAN+rVV10", "program": "dft", "known_error": "On layered crystals in our tests, it missed measured formation enthalpies by 0.08 eV per atom and volumes by 1.9% on average. Its competing phases and elements may have used any of our builds. Put on one zero, their energies agreed within 0.13 meV per atom in nine of ten, but about one magnetic run in fifty ended in another state."}, "notes": ["A learned potential took the relaxation's first steps, and DFT finished it. No distortion of lower symmetry was looked for, except any that an order of spins or orbitals brings, so the crystal may be unstable against one.", "The values with spin–orbit coupling rest on a further run, with no atom moved. All the others leave it out. In our tests on four compounds of Pb, formation energies lay 0.12 eV per atom below measured enthalpies on average without the coupling, and 0.03 below with it.", "The hull is built from a list of measured and predicted phases of these elements, in the same method. Most of those were relaxed by a learned potential and then loosely by DFT, which in a few left the potential's cell as it was.", "Without spin–orbit coupling, which lowers free atoms of Tl, Pb, Bi and Po, the cohesive energy is too high.", "A label such as Hg1 counts that element's sites, in the structure's order.", "Our list of phases has no other structure of this formula, so none was compared.", "Without spin–orbit coupling, the gap in r²SCAN+rVV10 of a compound of Pb, Bi or Po can be far wider than the real one, as it is in PbTe and Bi₂Te₃.", "With spin–orbit coupling a gap in r²SCAN+rVV10 is usually too narrow, so it needn't be nearer the real one than the gap without."], "structure": {"cell": {"a": 14.295, "b": 4.007, "c": 14.074, "beta": 118.98}, "sites": [["Bi", "4i", 0.2254, 0, 0.368], ["Hg", "2a", 0, 0, 0], ["Hg", "2c", 0, 0, 0.5], ["Sb", "4i", 0.3487, 0, 0.1325], ["S", "4i", 0.006, 0, 0.8349], ["S", "4i", 0.1564, 0, 0.6714], ["S", "4i", 0.306, 0, 0.9386], ["S", "4i", 0.3742, 0, 0.572]], "relaxed_in": "r²SCAN+rVV10", "before_relaxation": {"source": "a calculated one, made by putting other elements into a structure from the Materials Project or the Crystallography Open Database and relaxing it with the learned potential PET-OMat", "space_group": "C2/m", "cell": {"a": 14.635, "b": 4.088, "c": 14.376, "beta": 119.18}, "sites": [["Bi", "4i", 0.2271, 0, 0.3709], ["Hg", "2a", 0, 0, 0], ["Hg", "2c", 0, 0, 0.5], ["Sb", "4i", 0.3485, 0, 0.128], ["S", "4i", 0.0091, 0, 0.8385], ["S", "4i", 0.1574, 0, 0.6678], ["S", "4i", 0.3025, 0, 0.937], ["S", "4i", 0.3709, 0, 0.5719]]}}, "values": {"formation_energy_eV_per_atom": -0.346, "energy_above_hull_meV_per_atom": 5, "cohesive_energy_eV_per_atom": 2.97, "band_gap_eV": 1.24, "gap_is_direct": true, "least_direct_gap_eV": 1.24, "density_g_per_cm3": 6.21, "volume_Å3_per_atom": 25.19, "magnetic_order": "none", "formation_energy_with_spin_orbit_eV_per_atom": -0.3, "band_gap_with_spin_orbit_eV": 1.04, "least_direct_gap_with_spin_orbit_eV": 1.04, "dimensions_of_bonding": 2, "is_polar": false, "nearest_neighbours_Å": {"Hg–S": 2.36, "Sb–S": 2.49, "Bi–S": 2.62}, "neighbours": {"Bi": "6 S at 2.62 to 3.15 Å", "Hg1 and Hg2": "6 S (2 at 2.36 to 2.37 and 4 at 3.17 to 3.18 Å, the nearest two 180° apart)", "Sb": "5 S (1 at 2.49, 2 at 2.76 and 2 at 2.79 Å)", "S1": "1 Hg at 2.37 Å, 2 Sb at 2.76 Å and 1 Bi at 3.15 Å", "S2": "1 Hg at 2.36 Å and 2 Bi at 2.84 Å", "S3": "3 Sb (1 at 2.49 and 2 at 2.79 Å) and 2 Hg at 3.18 Å", "S4": "3 Bi (1 at 2.62 and 2 at 2.81 Å) and 2 Hg at 3.17 Å"}, "shortest_distances_of_other_pairs_Å": {"Sb–Sb": 3.96, "Bi–Bi": 3.97, "Bi–Hg": 3.98}, "lowest_mixture_of_other_formulas": [{"formula": "Bi2HgS4", "space_group": "C2/m", "share_of_atoms": 0.5, "formation_energy_eV_per_atom": -0.404, "structure_is_from": "the Materials Project"}, {"formula": "Sb2S3", "space_group": "Pnma", "share_of_atoms": 0.357, "formation_energy_eV_per_atom": -0.319, "structure_is_from": "the Materials Project"}, {"formula": "HgS", "space_group": "P3_221", "share_of_atoms": 0.143, "formation_energy_eV_per_atom": -0.242, "structure_is_from": "the Materials Project"}], "energy_above_that_mixture_meV_per_atom": 5}, "notes_on_the_results": {"notes": ["Through its 6 S, Bi shares edges with 4 Bi and 3 Hg, and corners with 3 Hg and 2 Sb. Through its 6 S, Hg1 shares edges with 2 Hg and 6 Sb, and corners with 2 Bi and 4 Sb. Through its 6 S, Hg2 shares edges with 6 Bi and 2 Hg, and corners with 4 Bi. Through its 5 S, Sb shares edges with 3 Hg and 4 Sb, and corners with 2 Bi and 2 Hg.", "The strongest bonds, judged by their lengths, form layers, and the shortest contact between those is Bi–S at 3.15 Å.", "The formation energy is relative to rhombohedral Bi, solid Hg, rhombohedral Sb and orthorhombic S₈.", "No moments survive from a start with parallel spins.", "The band gap is direct, at the zone-boundary point k = (1, 0, 0). Here k is in the reciprocal axes of the conventional cell."]}, "run_times": {"relaxation_and_ground_state": ["The learned potential PET-MAD, first guess at the structure, which DFT may not use (14 atoms): 10 s on 4 vCPUs (AMD EPYC).", "r²SCAN+rVV10 single point (14 atoms, 36 k-points, spin-polarised): 7 s on 16 vCPUs (AMD EPYC).", "r²SCAN+rVV10 single point (14 atoms, 25 k-points): 10 s on 4 vCPUs (Intel Xeon).", "r²SCAN+rVV10 relaxation, 2 runs (14 atoms): 8 s (135 k-points, 2 steps) and 10 s (36 k-points, 10 steps) on 16 vCPUs (AMD EPYC).", "r²SCAN+rVV10 single point with band energies (14 atoms, 36 k-points, bands at 75 k-points): 11 s on 16 vCPUs (AMD EPYC).", "r²SCAN+rVV10 single point with band energies (14 atoms, 36 k-points, bands at 11 k-points): 18 s on 4 vCPUs (Intel Xeon).", "r²SCAN+rVV10+SOC single point with band energies, 2 runs (14 atoms, 25 k-points): 8 s (bands at 11 k-points) and 50 s (with a search for the band edges over many further k-points) on 16 vCPUs.", "Together these used 28 vCPU-minutes."]}}